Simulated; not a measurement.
{"material": "amorphous Hf₆₇Al₂₇Zr₆ oxide", "nominal_atomic_percent": {"Al": 9.42, "Hf": 23.39, "O": 65.1, "Zr": 2.09}, "how_its_cells_were_made": "The learned potential PET-MAD-S 1.6 cooled 6 melts of about 102 atoms (starting temperature 4000 to 4500 K) at 87 to 99 K/ps, with its pressure corrected to DFT's, to 45% of their starting temperature, and then to 300 K in a few ps. VASP, in r²SCAN+rVV10 without spin, then relaxed each glass's atoms and volume at 0 K. Springs kept the hot anions from pairing. So fast a quench leaves more disorder than a real glass has, and the composition may really crystallise or unmix.", "cell": "Number 4 of 6. One cell's values scatter about the glass's.", "atoms_in_the_cell": {"Al": 8, "Hf": 23, "O": 64, "Zr": 3}, "structure": {"method": "A learned potential's quench, last relaxed in r²SCAN+rVV10 by our DFT code.", "cubic_cell_side_angstrom": 10.338, "positions_angstrom": {"Al": [[5.07, 4.53, 9.96], [1.96, 4.2, 0.72], [9.69, 9.04, 2.04], [6.24, 4.3, 2.21], [7.57, 1.08, 2.47], [5.89, 5.07, 7.39], [3.21, 9.34, 5.33], [6.02, 10.19, 5.07]], "Hf": [[0.65, 7.99, 7.32], [9.02, 7.96, 4.98], [0.42, 0.87, 9.7], [0.66, 4.68, 5.34], [1.97, 7.19, 3.59], [2.31, 0.07, 1.97], [8.08, 3.01, 5.17], [8.17, 0.32, 7.73], [0.24, 3.78, 8.21], [1.28, 7.02, 0.02], [2.51, 1.95, 6.48], [7.04, 9.14, 0.13], [6.07, 7.66, 3.53], [5.63, 8.36, 7.33], [3.14, 9.41, 8.98], [9.24, 5.74, 2.44], [8.21, 6.6, 8.71], [4.42, 1.73, 0.06], [4.33, 7.06, 0.85], [4.92, 1.98, 3.73], [2.93, 5.53, 7.86], [0.05, 0.63, 4.96], [7.9, 3.34, 9.97]], "O": [[0.51, 4.58, 1.84], [5.94, 0.48, 0.23], [4.55, 3.81, 2.95], [2.69, 0.59, 10.3], [1.82, 0.18, 5.8], [6.5, 1.67, 5.31], [6.66, 6.65, 7.24], [0.05, 6.42, 4.22], [7.29, 8.87, 4.95], [7.41, 8.74, 8.38], [6.62, 3.95, 6.24], [4.97, 8.56, 5.1], [3.89, 1.33, 2.07], [9.46, 4.05, 6.54], [0.47, 10.0, 1.09], [7.94, 4.6, 1.49], [4.06, 6.86, 3.24], [1.96, 7.93, 5.46], [1.17, 9.66, 8.54], [2.52, 5.96, 1.3], [4.01, 1.25, 8.21], [4.21, 0.61, 5.2], [6.14, 0.29, 3.3], [0.13, 7.41, 1.74], [4.7, 3.87, 8.13], [8.13, 7.25, 3.21], [6.8, 2.79, 3.1], [1.12, 1.22, 3.09], [0.98, 2.58, 5.17], [8.92, 10.25, 9.51], [5.01, 8.47, 9.37], [9.17, 7.06, 6.74], [9.19, 4.83, 9.3], [6.73, 4.93, 9.04], [2.74, 9.14, 3.42], [8.13, 9.78, 1.79], [4.1, 3.07, 5.45], [5.75, 8.27, 1.66], [2.32, 7.44, 8.57], [1.08, 5.98, 6.94], [1.3, 1.94, 8.12], [9.42, 2.32, 8.99], [10.11, 7.38, 9.09], [8.96, 1.51, 6.24], [1.49, 5.0, 9.47], [3.71, 9.07, 7.11], [5.46, 5.49, 1.14], [1.01, 2.53, 0.63], [4.39, 5.85, 6.48], [6.24, 10.29, 6.93], [6.23, 5.61, 3.78], [9.7, 9.47, 6.36], [8.9, 1.47, 3.7], [9.35, 4.11, 3.86], [3.54, 3.58, 0.21], [2.34, 5.29, 4.32], [8.59, 2.03, 1.2], [4.19, 6.01, 9.4], [2.69, 8.45, 0.61], [2.04, 3.92, 6.94], [7.86, 7.28, 0.19], [5.98, 3.14, 0.44], [10.13, 9.22, 3.76], [7.03, 2.01, 8.39]], "Zr": [[5.52, 2.14, 7.08], [4.35, 5.06, 4.5], [10.16, 2.63, 2.33]]}}, "density": {"method": "The volume that VASP's r²SCAN+rVV10 gave after the learned potential's quench.", "known_error": "It was 4% from the measured density (root mean square) in 45 oxide glasses and dense films.", "g_per_cm3": 8.44}, "thermal_conductivity": {"method": "Calculated by the harmonic theory of Allen and Feldman, in r²SCAN+rVV10 without spin, by our plane-wave PAW DFT code. That relaxed the cell's atoms again at its volume, to 0.003 eV/Å, and found its force constants by perturbation theory, at 500 eV and Γ. They were interpolated to 4×4×4 wavevectors, with the long-ranged forces of the Born charges. A mode's diffusivity sums its couplings to the others by the heat flux, and we gave that sum's delta function a Gaussian's standard deviation of 1.3 meV, which is four spacings of the lower half of the modes. The modes have Bose–Einstein statistics, and the structure is frozen at every temperature. Anharmonicity, the long free paths of sound waves, any electrons' heat and a film's interfaces are left out.", "known_error": "It usually reads low, and it failed its check on films. For about 55 bulk oxide glasses at room temperature, it gave a median 0.8 of the measured value, and 0.65 to 1.1 for eight in ten. About a quarter of those were measured as diffusivities, which we multiplied by our own heat capacities. For 19 oxide and nitride films the median was 0.8 too, but that range was 0.5 to 1.6, and it predicted the changes between one laboratory's films no better than assuming none. In–Zn and In–Ga–Zn oxides read 0.45 to 0.75, and no oxide of Hf or Zr could be checked. Other temperatures are nearly unchecked, and the cold values can be much lower still, as Si₃N₄'s was at 100 K.", "at_300_k_w_per_m_k": 0.897, "along_x_y_and_z_at_300_k_w_per_m_k": [0.931, 0.895, 0.864], "by_temperature_w_per_m_k": {"100 K": 0.39, "150 K": 0.566, "200 K": 0.71, "250 K": 0.818, "300 K": 0.897, "400 K": 0.997, "500 K": 1.05, "600 K": 1.09}}, "dielectric_response": {"method": "Perturbation theory in r²SCAN+rVV10 by our DFT code, on a shifted 2×2×2 mesh, with the ions' part from the harmonic modes at Γ. One soft mode can dominate that part in a cell.", "known_error": "These weren't themselves checked against measurements. In 356 oxide cells both constants were a median 2% above those of a method in VASP, whose static constant erred by about 25% against measured oxides. That one was 1.6 to 1.8 times too high for five of nine films with much La or Zr, and only 0.4 to 0.6 of the four highest measured constants, those of Nb₂O₅, SrTa₂O₆, LaLuO₃ and a bismuth borate.", "electronic_dielectric_constant": 4.31, "static_dielectric_constant": 22.4, "mean_born_charges_e": {"Al": 3.14, "Hf": 4.95, "O": -2.4, "Zr": 4.82}}, "run_times": ["r²SCAN+rVV10 relaxation, perturbation theory with a field and Allen–Feldman sums in our DFT code (98 atoms): 700 s on 16 vCPUs (AMD EPYC)."]}